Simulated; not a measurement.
{"material": "amorphous Si₅₄Mg₄₆ oxide", "family": "silicate glasses and oxynitrides", "design": {"base": "Si", "second": "Mg", "second_percent": 46, "third": null, "third_percent": 0, "fourth": null, "fourth_percent": 0, "nitrogen": 0}, "nominal_atomic_percent": {"Mg": 18.11, "O": 60.63, "Si": 21.26}, "method": "One cell of this glass, which learned potentials quenched from the melt and DFT then relaxed. One cell's values scatter about the glass's. Springs kept the hot anions from pairing. So fast a quench leaves more disorder than a real glass has, and the composition may really crystallise or unmix. VASP then calculated the cells in r²SCAN+rVV10 at one k-point, without spin. A cell counts as relaxed if no force is over 0.15 eV/Å. A learned potential proposes how the ions follow a strain or a field, and directions in which it slides are pinned. That can leave one cell's modulus a fifth too high. The moduli are Voigt's averages, an upper bound. Neighbours are counted within 1.32 times the cation's usual distance to its three nearest anions, and their means are over the cations. The mean bond length averages each kind of bond's median. The formation energy is from the elements' crystals and molecules, whose runs had their own cutoff and k-meshes, with no correction. The electrons' responses are plain r²SCAN's. The spectrum is of independent electrons on a finer mesh, with the empty bands raised by HSE06's shift. Tauc's line is fitted where α is 30,000 to 200,000 per cm, and no gap is given where it ends well below the cells' lowest transitions. The index is at 633 nm, from ε∞ in a finite field, with that spectrum's dispersion.", "check_against_measurements": {"summary": "Against measurements on dense films and bulk glasses of oxides and oxynitrides, this method's mean error, and its root-mean-square error in a change, were: density 1% low and 5% (45 cases); Young's modulus 18% low and 21% (29 cases); index 1% high and 3% (34 cases); dielectric constant κ 3% low and 37% (76 cases); Tauc gap 13% low and 23% (31 cases, and 1 with no value). Over amorphous materials of all sorts, they were 1% high and 2% for 50 bond lengths, and 1% high and 13% for 53 coordination numbers. No formation energy or thermal conductivity was compared.", "properties": {"density": {"bar": "met", "least_change_taken_as_resolved": "12%"}, "Young's modulus": {"bar": "missed, with an error in a change of 21% (23% among films), against a bar of 11% and 64% for predicting no change", "least_change_taken_as_resolved": "26%"}, "refractive index": {"bar": "missed, with an error in a change of 4.1% among films, against a bar of 3.5% and 19% for predicting no change", "least_change_taken_as_resolved": "7%"}, "dielectric constant κ": {"bar": "missed, with an error in a change of 37% (45% among films), against a bar of 15% and 90% for predicting no change", "least_change_taken_as_resolved": "45%"}, "Tauc gap": {"bar": "missed, with an error in a change of 23%, against a bar of 9% and 39% for predicting no change", "least_change_taken_as_resolved": "26%"}, "mean bond length": {"bar": "missed, with an error in a change of 2.7% among films, against a bar of 2% and 22% for predicting no change", "least_change_taken_as_resolved": "4%"}, "mean coordination number": {"bar": "missed, with an error in a change of 13% (15% among films), against a bar of 10% and 69% for predicting no change", "least_change_taken_as_resolved": "17%"}}}, "atoms_in_the_cell": {"Mg": 18, "O": 60, "Si": 21}, "density_g_per_cm3": 2.674, "youngs_modulus_gpa": 90.384, "mean_coordination": 4.385, "mean_bond_length_angstrom": 1.837, "formation_energy_ev_per_atom": -2.979, "bulk_modulus_gpa": 66.501, "shear_modulus_gpa": 35.487, "failures": [], "structure_from_the_learned_potential": {"cubic_cell_side_angstrom": 10.761, "positions_angstrom": {"Mg": [[4.869, 2.095, 2.688], [2.696, 0.315, 8.943], [3.105, 4.083, 0.784], [0.337, 5.137, 2.304], [6.905, 6.638, 7.511], [2.974, 0.905, 5.455], [4.124, 6.314, 2.928], [3.73, 9.215, 3.203], [10.624, 4.525, 5.29], [9.156, 9.835, 6.35], [7.449, 9.951, 3.362], [8.116, 3.048, 3.481], [0.554, 9.769, 10.399], [8.404, 9.968, 10.761], [10.603, 6.726, 10.677], [10.754, 7.198, 6.458], [6.598, 6.902, 10.586], [9.325, 5.018, 8.432]], "O": [[5.789, 9.088, 3.842], [4.35, 10.616, 10.383], [3.867, 4.553, 9.665], [8.792, 9.502, 1.868], [4.2, 7.286, 4.554], [9.522, 3.876, 2.106], [5.323, 8.727, 6.494], [1.743, 5.65, 0.923], [9.411, 6.104, 5.332], [5.59, 6.464, 8.934], [9.577, 8.534, 10.086], [6.59, 8.936, 10.467], [9.962, 4.837, 10.357], [10.419, 6.8, 8.355], [0.282, 8.935, 3.143], [0.908, 10.308, 8.509], [6.37, 3.597, 2.486], [8.065, 6.606, 9.199], [1.218, 8.077, 0.176], [1.995, 0.23, 0.226], [5.32, 3.545, 7.585], [1.224, 4.18, 3.797], [6.691, 1.252, 3.523], [1.16, 2.114, 6.14], [6.813, 7.029, 5.438], [0.684, 2.122, 8.754], [5.292, 0.567, 5.793], [3.666, 2.236, 0.997], [8.511, 8.432, 7.459], [3.146, 7.717, 2.013], [3.367, 2.326, 4.13], [8.333, 2.779, 0.04], [3.452, 7.029, 10.208], [5.836, 10.411, 8.297], [9.86, 0.862, 6.998], [9.595, 2.752, 4.862], [0.074, 8.968, 5.75], [2.337, 10.008, 4.468], [10.018, 6.878, 1.882], [7.567, 2.309, 8.304], [7.673, 5.219, 0.788], [7.824, 10.669, 5.282], [3.379, 10.547, 7.148], [10.721, 0.411, 4.513], [3.431, 4.672, 5.282], [3.528, 2.017, 8.842], [9.628, 0.406, 9.765], [3.421, 6.266, 7.561], [10.438, 3.967, 7.217], [2.282, 4.027, 7.528], [3.57, 4.481, 2.67], [5.783, 2.933, 10.061], [5.672, 6.251, 1.726], [4.065, 0.099, 2.222], [7.644, 4.754, 7.26], [6.948, 0.628, 10.411], [7.642, 5.497, 3.475], [8.56, 8.046, 3.813], [1.275, 5.922, 5.956], [6.999, 2.569, 5.749]], "Si": [[4.055, 6.102, 9.045], [6.895, 3.344, 7.202], [10.432, 1.591, 5.567], [3.421, 0.63, 0.843], [0.984, 3.109, 7.516], [6.721, 5.115, 2.133], [6.713, 1.065, 5.14], [2.617, 5.304, 6.532], [10.585, 0.729, 8.539], [9.136, 7.738, 8.76], [7.184, 2.165, 9.88], [2.828, 3.854, 3.98], [4.921, 10.223, 6.979], [8.141, 6.627, 4.525], [4.554, 3.166, 8.99], [9.665, 8.299, 2.562], [0.759, 9.716, 4.492], [2.411, 7.176, 0.699], [5.839, 10.238, 9.911], [5.503, 8.038, 5.028], [8.941, 4.159, 0.628]]}}, "structure_relaxed_by_dft": {"cubic_cell_side_angstrom": 10.727, "positions_angstrom": {"Mg": [[4.861, 2.083, 2.669], [2.651, 0.326, 8.917], [3.099, 4.078, 0.777], [0.346, 5.114, 2.299], [6.904, 6.614, 7.496], [2.972, 0.906, 5.436], [4.116, 6.3, 2.918], [3.723, 9.191, 3.197], [10.592, 4.515, 5.274], [9.118, 9.789, 6.324], [7.426, 9.914, 3.346], [8.098, 3.014, 3.454], [0.523, 9.746, 10.385], [8.357, 9.939, 0.004], [10.581, 6.69, 10.634], [0.02, 7.179, 6.445], [6.592, 6.869, 10.562], [9.304, 5.0, 8.403]], "O": [[5.77, 9.042, 3.827], [4.301, 10.565, 10.348], [3.848, 4.554, 9.632], [8.769, 9.477, 1.86], [4.168, 7.245, 4.56], [9.504, 3.857, 2.109], [5.293, 8.703, 6.48], [1.745, 5.642, 0.917], [9.388, 6.093, 5.333], [5.589, 6.444, 8.908], [9.54, 8.518, 10.064], [6.555, 8.897, 10.442], [9.956, 4.804, 10.318], [10.408, 6.785, 8.337], [0.299, 8.894, 3.123], [0.876, 10.255, 8.489], [6.356, 3.571, 2.473], [8.061, 6.566, 9.184], [1.202, 8.065, 0.187], [1.955, 0.242, 0.235], [5.299, 3.552, 7.551], [1.229, 4.157, 3.793], [6.669, 1.231, 3.495], [1.167, 2.102, 6.111], [6.789, 7.002, 5.434], [0.695, 2.099, 8.724], [5.259, 0.567, 5.771], [3.647, 2.236, 0.989], [8.468, 8.394, 7.435], [3.148, 7.707, 2.008], [3.369, 2.307, 4.107], [8.31, 2.758, 0.047], [3.442, 7.041, 10.164], [5.813, 10.392, 8.277], [9.823, 0.859, 6.962], [9.56, 2.754, 4.838], [0.076, 8.942, 5.729], [2.339, 9.984, 4.454], [9.977, 6.843, 1.872], [7.536, 2.287, 8.27], [7.663, 5.198, 0.784], [7.789, 10.627, 5.27], [3.343, 10.515, 7.136], [10.677, 0.41, 4.474], [3.449, 4.644, 5.268], [3.519, 2.008, 8.81], [9.553, 0.422, 9.726], [3.417, 6.265, 7.531], [10.408, 3.947, 7.192], [2.286, 4.022, 7.512], [3.57, 4.469, 2.655], [5.769, 2.951, 10.03], [5.658, 6.236, 1.713], [4.055, 0.101, 2.217], [7.635, 4.741, 7.229], [6.895, 0.63, 10.4], [7.616, 5.485, 3.467], [8.536, 8.027, 3.806], [1.283, 5.901, 5.921], [6.969, 2.561, 5.717]], "Si": [[4.05, 6.101, 9.015], [6.875, 3.336, 7.17], [10.398, 1.588, 5.535], [3.39, 0.631, 0.846], [0.995, 3.092, 7.491], [6.705, 5.093, 2.125], [6.682, 1.057, 5.115], [2.627, 5.29, 6.504], [10.528, 0.725, 8.509], [9.112, 7.714, 8.738], [7.157, 2.157, 9.85], [2.834, 3.834, 3.966], [4.888, 10.195, 6.965], [8.118, 6.607, 4.521], [4.536, 3.169, 8.955], [9.638, 8.268, 2.55], [0.762, 9.687, 4.469], [2.406, 7.173, 0.696], [5.797, 10.199, 9.888], [5.476, 8.0, 5.023], [8.93, 4.135, 0.626]]}}, "run_times": ["melt and quench on the learned potential PET-MAD-S 1.6 (with VASP's single points, to correct its pressure), 6 runs (99 atoms): 6,031 to 7,534 s each on 4 vCPUs (AMD EPYC).", "r²SCAN+rVV10 relaxation in VASP, 6 runs (99 atoms): 182 to 453 s each on 16 vCPUs (AMD EPYC, Intel Xeon).", "r²SCAN response to a field in VASP, 4 runs (99 atoms): 802 to 1,034 s each on 16 vCPUs (AMD EPYC, Intel Xeon).", "r²SCAN+rVV10 force constants in VASP, 4 runs (99 atoms): 371 to 668 s each on 16 vCPUs (AMD EPYC, Intel Xeon).", "r²SCAN+rVV10 elastic constants in VASP, 6 runs (99 atoms): 610 to 1,196 s each on 16 vCPUs (AMD EPYC, Intel Xeon).", "HSE06 levels in VASP, 4 runs (99 atoms): 79 to 137 s each on 16 vCPUs (AMD EPYC, Intel Xeon).", "r²SCAN optical spectrum in VASP, 4 runs (99 atoms): 330 to 499 s each on 16 vCPUs (AMD EPYC)."]}